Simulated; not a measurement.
{"formula": "Mg2MoPt9", "space_group": "P4/mmm", "property": "plasma frequency and Fermi velocity", "method": {"name": "r²SCAN", "program": "The DFT code and BoltzTraP2 26.3.1", "known_error": "In our tests on 28 metals, its plasma frequencies missed the measured ones by 13% in the median and were mostly too high, most of all in the magnets Fe and FeSn, at 1.7 and 2.6 times the measured."}, "notes": ["BoltzTraP2 interpolated the bands from 728 irreducible k-points. The sums over the Fermi surface are at 300 K, without spin–orbit coupling. The plasma frequency is Drude's, unscreened. All electrons are taken to have one mean free path λ, which isn't calculated. Correlations that make electrons heavier are left out.", "These are the figures of the magnetic order that is given, and can change much with that order."], "caution": "The crystal's structure or ground state is in some doubt; see the notes after the results.", "values": {"plasma_frequency_eV": 3.76, "rms_fermi_velocity_1e5_m_per_s": 3.36, "resistivity_times_mean_free_path_1e-16_ohm_m2": 13.1, "lowest_plasma_frequency_eV": 2.55, "highest_plasma_frequency_eV": 4.24, "resistivity_times_mean_free_path_along_best_axis_1e-16_ohm_m2": 10.5, "resistivity_times_mean_free_path_along_worst_axis_1e-16_ohm_m2": 26.0, "spin_polarisation_of_current_percent": 6}, "structure": {"cell": {"a": 3.929, "c": 11.79}, "sites": [["Mg", "2g", 0, 0, 0.338], ["Mo", "1a", 0, 0, 0], ["Pt", "1c", 0.5, 0.5, 0], ["Pt", "2e", 0, 0.5, 0.5], ["Pt", "2h", 0.5, 0.5, 0.3329], ["Pt", "4i", 0, 0.5, 0.163]], "relaxed_in": "r²SCAN", "starting_structure": "a calculated one from the Alexandria database"}, "ground_state": {"method": "r²SCAN", "program": "dft", "energy_above_hull_meV_per_atom": 0, "magnetic_order": "ferromagnetic", "kind_of_order_is_decided_in_this_method": false}, "notes_on_the_results": {"notes": ["The plasma frequency is 4.24 eV in the ab plane and 2.55 along c, with a root mean square of 3.76.", "The resistivity times λ is 10.5 × 10⁻¹⁶ Ω m² in the ab plane and 26.0 along c, with a harmonic mean of 13.1.", "The mean plasma frequency is 2.74 eV for the majority spin and 2.58 eV for the minority spin, which add in squares. In these sums the two spins have 0.39 and 0.34 states per eV and atom, with root-mean-square velocities of 3.33 and 3.40 × 10⁵ m/s. With one relaxation time, the current's spin polarisation is 6%, in favour of the majority spin.", "The remaining notes are on the crystal's structure and ground state.", "The magnetic order is undecided, since the lowest states are too close to rank with confidence. DFT often gives a metal weak moments that the real one lacks, so this one's may not be real."]}, "run_times": {"this_property": ["r²SCAN single point with band energies, 8 runs (12 atoms, 648 k-points, spin-polarised): from 23 s (bands at 56 k-points) to 61 s (bands at 320 k-points) on 16 vCPUs (AMD EPYC), summing to 5.3 min.", "BoltzTraP2, band interpolation and Boltzmann transport, 4 runs (12 atoms): from 5 s (19 bands, 56 irreducible k-points) to 10 s (20 bands, 728 irreducible k-points) on 4 vCPUs (AMD EPYC), summing to 27 s.", "Together these used 87 vCPU-minutes."]}}